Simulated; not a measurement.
{"formula": "Zn2GaTaN4", "space_group": "Pmn2_1", "property": "relaxed structure and formation energy", "method": {"name": "r²SCAN", "program": "dft", "known_error": "On compounds other than oxides and halides in our tests, it missed measured formation enthalpies by 0.06 eV per atom and volumes by 1.6% on average. Its competing phases and elements may have used one too. Put on one zero, their energies agreed within 0.13 meV per atom in nine of ten, but about one magnetic run in fifty ended in another state."}, "notes": ["A learned potential took the relaxation's first steps, and DFT finished it. No distortion of lower symmetry was looked for, except any that an order of spins or orbitals brings, so the crystal may be unstable against one.", "The values with spin–orbit coupling rest on a further run, with no atom moved. All the others leave it out.", "The hull is built from a list of measured and predicted phases of these elements, in the same method. Most of those were relaxed by a learned potential and then loosely by DFT, which in a few left the potential's cell as it was.", "In our tests the cohesive energies of 22 transition metals missed by 0.4 eV per atom on average, and a compound carries its elements' errors in proportion.", "A label such as N1 counts that element's sites, in the structure's order.", "The formation energy is relative to hcp Zn, α-Ga, bcc Ta and N₂ molecules.", "Our list of phases has no other structure of this formula, so none was compared.", "The gap in r²SCAN is typically 20 to 30% too narrow, by our tests."], "values": {"formation_energy_eV_per_atom": -0.678, "energy_above_hull_meV_per_atom": 2, "cohesive_energy_eV_per_atom": 4.79, "band_gap_eV": 3.0, "gap_is_direct": false, "least_direct_gap_eV": 3.12, "density_g_per_cm3": 7.43, "volume_Å3_per_atom": 12.22, "magnetic_order": "none", "formation_energy_with_spin_orbit_eV_per_atom": -0.677, "band_gap_with_spin_orbit_eV": 3.0, "least_direct_gap_with_spin_orbit_eV": 3.12, "dimensions_of_bonding": 3, "is_polar": true, "nearest_neighbours_Å": {"Ga–N": 1.94, "Ta–N": 1.94, "Zn–N": 2.02}, "neighbours": {"Zn": "4 N at 2.02 to 2.06 Å [ZnN₄ tetrahedron, angles 106 to 112°]", "Ga": "4 N (2 at 1.94, 1 at 1.95 and 1 at 1.96 Å) [GaN₄ tetrahedron, angles 108 to 115°]", "Ta": "4 N (2 at 1.94 and 2 at 1.96 Å) [TaN₄ tetrahedron]", "N1": "1 Ta at 1.94 Å, 1 Ga at 1.96 Å and 2 Zn at 2.06 Å", "N2": "1 Ta at 1.94 Å, 1 Ga at 1.95 Å and 2 Zn at 2.04 Å", "N3": "1 Ga at 1.94 Å, 1 Ta at 1.96 Å and 2 Zn at 2.02 and 2.05 Å"}, "shortest_distances_of_other_pairs_Å": {"Zn–Ga": 3.23, "Zn–Ta": 3.24, "Zn–Zn": 3.26, "Ga–Ta": 3.26}, "lowest_mixture_of_other_formulas": [{"formula": "Zn2TaN3", "space_group": "Cmc2_1", "share_of_atoms": 0.75, "formation_energy_eV_per_atom": -0.689, "structure_is_from": "the Materials Project"}, {"formula": "GaN", "space_group": "P6_3mc", "share_of_atoms": 0.25, "formation_energy_eV_per_atom": -0.653, "structure_is_from": "the Materials Project"}], "energy_above_that_mixture_meV_per_atom": 2}, "structure": {"cell": {"a": 6.546, "b": 5.661, "c": 5.277}, "sites": [["Zn", "4b", 0.2498, 0.1685, 0], ["Ga", "2a", 0, 0.6732, -0.0002], ["Ta", "2a", 0, 0.3335, 0.5006], ["N", "2a", 0, 0.3498, 0.134], ["N", "2a", 0, 0.6536, 0.6306], ["N", "4b", 0.2503, 0.1735, 0.6117]], "relaxed_in": "r²SCAN", "before_relaxation": {"source": "a calculated one from the Alexandria database", "space_group": "Pmn2_1", "cell": {"a": 6.606, "b": 5.722, "c": 5.344}, "sites": [["Zn", "4b", 0.2496, 0.169, 0], ["Ga", "2a", 0, 0.6728, 0.0004], ["Ta", "2a", 0, 0.3335, 0.501], ["N", "2a", 0, 0.3506, 0.1361], ["N", "2a", 0, 0.6522, 0.632], ["N", "4b", 0.2498, 0.1737, 0.6119]]}}, "notes_on_the_results": {"notes": ["Through its 4 N, Zn shares corners with 4 Zn (Zn–N–Zn 105 to 107°), 4 Ga and 4 Ta. Through its 4 N, Ga shares corners with 8 Zn and 4 Ta. Through its 4 N, Ta shares corners with 8 Zn and 4 Ga.", "No moments survive from a start with parallel spins.", "The band gap is indirect, from a point near k = (0, 0.4, 0) to Γ. The least direct gap lies at Γ. Here k is in the reciprocal axes of the conventional cell."]}, "run_times": {"relaxation_and_ground_state": ["The learned potential PET-MAD, first guess at the structure, which DFT may not use (16 atoms): 16 s on 4 vCPUs (AMD EPYC).", "r²SCAN single point, 3 runs (16 atoms): from 10 s (36 k-points) to 26 s (200 k-points) on 4 vCPUs (AMD EPYC), summing to 58 s.", "r²SCAN relaxation (16 atoms, 48 k-points, 5 steps): 17 s on 4 vCPUs (AMD EPYC).", "r²SCAN single point with band energies, 3 runs (16 atoms, 48 k-points): from 16 s (bands at 16 k-points) to 31 s (bands at 64 k-points) on 4 vCPUs (AMD EPYC), summing to 63 s.", "r²SCAN+SOC single point with band energies (16 atoms, 36 k-points, bands at 14 k-points): 17 s on 16 vCPUs (AMD EPYC).", "Together these used 15 vCPU-minutes."]}}